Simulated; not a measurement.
{"formula": "MnNbO4", "space_group": "C2/m", "property": "magnetic ground state among collinear orders", "method": {"name": "r²SCAN+U (U = 1.7 eV on Mn)", "program": "dft", "known_error": "On oxides and halides with a U in our tests, it told rightly whether a magnet has a net moment or is an antiferromagnet in 158 of 184, missed measured ordered moments by 0.3 μB on average, and gave an order to 10 of 11 that really have none. Its competing phases and elements may have used one too. Put on one zero, their energies agreed within 0.13 meV per atom in nine of ten, but about one magnetic run in fifty ended in another state."}, "notes": ["The moments are spins alone, and a site's is that within a sphere whose radius is about 0.4 of its atom's shortest bond.", "In our tests on oxides, the gap in r²SCAN with a U missed measured ones by 0.5 eV on average, and was about as often too wide as too narrow."], "caution": "Some of these results are doubtful; see the notes after them.", "values": {"magnetic_order": "antiferromagnetic", "kind_of_order_is_decided_in_this_method": true, "net_moment_μB_per_formula_unit": 0.0, "site_moments_μB": {"Mn": [3.33, -3.33]}, "list_of_orders": [{"order": "the ground state's order (spins opposed in none of the Mn–Mn pairs at 3.23 Å, none at 3.86 Å, all at 5.12 Å and none at 5.45 Å)", "energy_meV_per_magnetic_atom": -2.3}, {"order": "spins opposed in all of the Mn–Mn pairs at 3.23 Å, none at 3.86 Å, none at 5.12 Å and none at 5.45 Å", "energy_meV_per_magnetic_atom": -0.9}, {"order": "spins opposed in all of the Mn–Mn pairs at 3.23 Å, none at 3.86 Å, all at 5.12 Å and none at 5.45 Å", "energy_meV_per_magnetic_atom": -0.6}, {"order": "parallel spins", "energy_meV_per_magnetic_atom": 0}, {"order": "spins opposed in half of the Mn–Mn pairs at 3.23 Å, all at 3.86 Å, half at 5.12 Å and none at 5.45 Å", "energy_meV_per_magnetic_atom": 25}]}, "structure": {"cell": {"a": 12.058, "b": 3.858, "c": 6.93, "beta": 106.65}, "sites": [["Mn", "4i", 0.2007, 0, 0.3075], ["Nb", "4i", 0.105, 0, 0.7319], ["O", "4i", 0.0584, 0, 0.3711], ["O", "4i", 0.1314, 0, 0.9955], ["O", "4i", 0.266, 0, 0.6647], ["O", "4i", 0.36, 0, 0.2982]], "relaxed_in": "r²SCAN+U (U = 1.7 eV on Mn)", "starting_structure": "a calculated one from the Alexandria database"}, "ground_state": {"method": "r²SCAN+U", "program": "dft", "energy_above_hull_meV_per_atom": 27}, "notes_on_the_results": {"notes": ["By their coarse meshes of k-points, the list's energies can be several meV off.", "Another structure of this formula, one built by analogy in space group Cmmm, lies 7 meV per atom below the crystal.", "Spins are parallel out to 3.86 Å, and opposed in all of the Mn–Mn pairs at 5.12 Å and in none at 5.45 Å. The pairs that O bridges at over 140° are Mn–O–Mn at 3.86 Å (157°), all parallel.", "This is the lowest state found from 13 collinear starts. The list's distances and energies, per Mn, are from rougher runs with fewer k-points, on the structure relaxed from parallel spins. With the full k-points, and relaxed only where that promised a gain, this state lies 2.3 meV per Mn below parallel spins. Relaxing this order promised next to no gain, so its structure is the one to which the parallel start relaxed. The list leaves out further states, from +0.4 up.", "The electrons with a U may settle in several states, and this is the lowest that a search found in this cell."]}}